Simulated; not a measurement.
{"formula": "Hf6PdSb2", "space_group": "P-62m", "property": "electric field gradients and quadrupole couplings", "method": {"name": "r²SCAN", "program": "our DFT code", "known_error": "In our tests on 74 crystals, 83 quadrupole couplings of various elements lay typically 10% from the measured ones, and within 25% four times in five, though small ones can be far off."}, "notes": ["The gradients are for atoms at rest. Vzz is the tensor's principal value of largest size. A coupling is the size of eQVzz/h, for the isotope's tabulated quadrupole moment Q (Stone, IAEA, INDC(NDS)-0833, 2021). A site's number counts its element's sites in the structure's order.", "Spin–orbit coupling is left out, which can move the gradients at and beside Hf and Sb. In our tests it moved some heavy elements' by next to nothing, and Bi's in Bi₂Se₃ by over half.", "The gradient at Pd is what is left of large parts that cancel. In our repeats of gradients over 0.3 × 10²¹ V/m² that passed our other checks, our DFT code's and VASP's sizes differed by over a quarter at 3 of 36 sites of Pd and 12 of 55 of Pt."], "caution": "Some of these results are doubtful; see the notes after them.", "values": {"sites": {"Hf1": {"Vzz_1e21_V_per_m2": 16.3, "asymmetry": 0.87, "isotope": "177Hf", "quadrupole_coupling_size_MHz": 1325, "highest_NQR_line_MHz": 261}, "Hf2": {"Vzz_1e21_V_per_m2": -9.42, "asymmetry": 0.71, "isotope": "177Hf", "quadrupole_coupling_size_MHz": 768, "highest_NQR_line_MHz": 156}, "Pd": {"Vzz_1e21_V_per_m2": 13.6, "asymmetry": 0.0, "isotope": "105Pd", "quadrupole_coupling_size_MHz": 217, "highest_NQR_line_MHz": 65.0}, "Sb": {"Vzz_1e21_V_per_m2": -0.73, "asymmetry": 0.0, "Vzz_axis": "along c", "isotope": "121Sb", "quadrupole_coupling_size_MHz": 9.54, "highest_NQR_line_MHz": 2.86}}}, "structure": {"cell": {"a": 7.763, "c": 3.64}, "sites": [["Hf", "3f", 0.4029, 0, 0], ["Hf", "3g", 0.7489, 0, 0.5], ["Pd", "1a", 0, 0, 0], ["Sb", "2d", "1/3", "2/3", 0.5]], "relaxed_in": "r²SCAN", "starting_structure": "a calculated one from the Alexandria database"}, "ground_state": {"method": "r²SCAN", "program": "our DFT code", "energy_above_hull_meV_per_atom": 0, "magnetic_order": "none"}, "notes_on_the_results": {"notes": ["By Löwdin's projections, Sb's p orbital along the axis of Vzz holds 1.21 electrons, and the two across it 1.23 each on average. These counts move charge from anions to cations, so they compare only between sites with like neighbours, and to about 0.03 electron. In our tests an imbalance of under 0.2 electron followed the gradient poorly.", "At Hf1, Hf2 and Pd, a coarser mesh of k-points may change the gradient by up to a quarter, or by 0.04 × 10²¹ V/m² where it is small.", "Where the asymmetry is near 1, Vzz's sign and axis say little."]}, "run_times": {"this_property": ["Our DFT code, r²SCAN single point with electric field gradients (9 atoms, 2,662 k-points): 39 s on 16 vCPUs (AMD EPYC).", "Our DFT code, r²SCAN single point with electric field gradients (9 atoms, 1,152 k-points): 59 s on 4 vCPUs (AMD EPYC).", "Our DFT code, r²SCAN single point (9 atoms, 686 k-points): 66 s on 4 vCPUs (AMD EPYC).", "Together these used 19 vCPU-minutes."]}}